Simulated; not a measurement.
{"formula": "CaMnOS", "space_group": "Pnma", "property": "electric field gradients and quadrupole couplings", "method": {"name": "r²SCAN", "program": "dft", "known_error": "In our tests on 74 crystals, none a known magnet or with a U, 83 quadrupole couplings lay typically 10% from the measured ones, but small ones can be far off, and in four salts with nearly degenerate d orbitals Fe's Mössbauer splittings were mostly 1.6 to 3 times too large."}, "notes": ["The gradients are for atoms at rest. Vzz is the tensor's principal value of largest size. A coupling is the size of eQVzz/h, for the isotope's tabulated quadrupole moment Q (Stone, IAEA, INDC(NDS)-0833, 2021).", "The gradients are those of the magnetic state, whose order, uneven filling of the orbitals or slight distortion can give a site a gradient or an asymmetry that the structure's symmetry forbids. Where it makes a site's atoms differ, the largest is given. An NQR line leaves out the hyperfine field of that order, which would split it.", "The remaining notes are on the crystal's structure and ground state.", "r²SCAN can choose the wrong magnetic order, or give one to a crystal that really has none."], "caution": "The crystal's structure or ground state is in some doubt; see the notes after the results.", "structure": {"cell": {"a": 5.754, "b": 3.765, "c": 13.37}, "sites": [["Ca", "4c", 0.2503, 0.25, 0.0856], ["Mn", "4c", 0.3421, 0.25, 0.8091], ["O", "4c", 0.1879, 0.25, 0.679], ["S", "4c", 0.257, 0.25, 0.4174]], "relaxed_in": "r²SCAN", "starting_structure": "a calculated one from the Open Quantum Materials Database"}, "values": {"sites": {"Ca": {"Vzz_1e21_V_per_m2": -3.18, "asymmetry": 0.7, "isotope": "43Ca", "quadrupole_coupling_size_MHz": 3.14, "highest_NQR_line_MHz": 0.638}, "Mn": {"Vzz_1e21_V_per_m2": -7.0, "asymmetry": 0.52, "Vzz_axis": "at 19° to its shortest bond (to O)", "isotope": "55Mn", "quadrupole_coupling_size_MHz": 55.8, "highest_NQR_line_MHz": 16.0}, "O": {"Vzz_1e21_V_per_m2": 2.38, "asymmetry": 0.69, "isotope": "17O", "quadrupole_coupling_size_MHz": 1.47, "highest_NQR_line_MHz": 0.41}, "S": {"Vzz_1e21_V_per_m2": -2.05, "asymmetry": 0.07, "isotope": "33S", "quadrupole_coupling_size_MHz": 3.44, "highest_NQR_line_MHz": 1.72}}}, "ground_state": {"method": "r²SCAN", "program": "dft", "energy_above_hull_meV_per_atom": 0, "magnetic_order": "antiferromagnetic"}, "notes_on_the_results": {"notes": ["By Löwdin's projections, Mn's d orbitals hold 5.36 electrons, and dxy + dx²−y² − (dxz + dyz)/2 − dz² is −0.03, with z along the axis of Vzz. These counts move charge from anions to cations, so they compare only between sites with like neighbours, and to about 0.03 electron. A positive imbalance makes Vzz more positive, but uneven p orbitals, which aren't counted, often outweigh it.", "The remaining notes are on the crystal's structure and ground state.", "Without a U, the gap in r²SCAN of a compound with moments on an open d shell can be several times too narrow."]}, "run_times": {"this_property": ["r²SCAN single point with electric field gradients (32 atoms, 80 k-points, spin-polarised): 53 s on 16 vCPUs (Intel Xeon).", "r²SCAN single point (32 atoms, 80 k-points, spin-polarised): 62 s on 16 vCPUs (AMD EPYC).", "Together these used 31 vCPU-minutes."]}}